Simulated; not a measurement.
{"formula": "CaAu2O4", "space_group": "I4_1/a", "property": "point defect", "of": {"defect": "Cl on O's site"}, "method": {"name": "HSE06 supercell at one k-point, with the atoms held where r²SCAN left them after a search in PBEsol, and corrected for its size", "program": "VASP 6.6.1, with our DFT code for the band gap and the permittivities, and pydefect 0.10.1 for the correction", "known_error": "Twenty donors' levels were 0.13 eV from measured ones on average, but the eight deeper than 0.1 eV were 0.3 off and the worst 1.2."}, "notes": ["Charges from +1 to −1 were calculated, in a supercell of 70 atoms whose images lie 10.1 Å apart. There, at one mean-value k-point, away from Γ, VASP relaxed nine defect structures with PBEsol, and then, with r²SCAN, the best at each charge that the defect held. A relaxation stops, often at its first step in the second functional, once it is predicted to gain under 4 meV more in the first or 8 meV in the second, and that gain is counted. One that runs out of steps may have up to 50 meV left. The size correction (after Kumagai and Oba) uses a static permittivity of 9.5 to 11.8 by axis.", "Each charge's spin was chosen in PBEsol, at a k-point that splits degenerate levels, so a higher one may be the true one. Only the nearest neighbours are listed, so longer bonds may be left out.", "The remaining notes are on the crystal's structure and ground state.", "The measured crystal that matches it was made under high pressure, and may be only metastable at normal pressure.", "In our tests on compounds of Rh, Ir, Pd, Pt or Au with oxygen or a halogen, the gap in r²SCAN was typically 30 to 50% narrower than HSE06's, which may itself be too wide.", "With spin–orbit coupling a gap in r²SCAN is usually too narrow, so it needn't be nearer the real one than the gap without."], "caution": "Some of these results are doubtful; see the notes after them.", "structure": {"origin_choice": 2, "cell": {"a": 6.012, "c": 10.07}, "sites": [["Ca", "4a", 0, 0.25, 0.125], ["Au", "8d", 0, 0, 0.5], ["O", "16f", 0.1564, 0.0445, 0.3256]], "relaxed_in": "r²SCAN", "starting_structure": "a measured one from the Crystallography Open Database"}, "values": {"host_band_gap_eV": 3.35, "stable_charges": [1, 0, -1], "transition_levels": [{"charges": "+1/0", "above_valence_band_eV": 2.52, "below_conduction_band_eV": 0.83}, {"charges": "0/-1", "above_valence_band_eV": 2.96, "below_conduction_band_eV": 0.39}]}, "ground_state": {"method": "r²SCAN", "program": "our DFT code", "energy_above_hull_meV_per_atom": 0, "magnetic_order": "none"}, "notes_on_the_results": {"notes": ["VASP then ran HSE06 on three of the defect's structures and on the perfect cell, with the atoms held. Those are the states that were stable in r²SCAN or might become so, and the hybrid hasn't tested any other charge. The valence-band top is the perfect cell's highest level, moved by r²SCAN's step from its k-point to the true top, and the gap of 3.4 eV is HSE06's by our DFT code. These values leave out spin–orbit coupling, which narrows the ground state's gap by 0.15 eV.", "As the Fermi level rises through the gap, the defect's charge goes from +1 to 0, then −1. (+1/0) lies 2.52 eV above the valence-band top and 0.83 eV below the conduction-band bottom. (0/−1) lies 2.96 eV above the valence-band top and 0.39 eV below the conduction-band bottom.", "Counting from the valence-band top, the study from r²SCAN's energies, in the same gap, has (+1/0) at 2.50 eV; (0/−1) at 2.89 eV.", "At a charge of +1, it has 2 Au at 2.26 Å, 2 Ca at 2.72 Å and 1 O at 2.73 Å, where O had 2 Au at 2.01 Å, 2 Ca at 2.46 to 2.55 Å and 1 O at 2.67 Å. At a charge of 0, with one unpaired electron and 47% of the atoms' spin on one Au, it has 2 Au at 2.26 to 2.39 Å, 2 Ca at 2.65 Å and 1 O at 2.73 Å, where O had 2 Au at 2.01 Å, 2 Ca at 2.46 to 2.55 Å and 1 O at 2.67 Å. At a charge of −1, with two unpaired electrons and 49% of the atoms' spin on two Au, it has 2 Au at 2.34 to 2.41 Å, 2 Ca at 2.62 Å and 2 O at 2.80 Å, where O had 2 Au at 2.01 Å, 2 Ca at 2.46 to 2.55 Å and 2 O at 2.67 Å, and lies 0.3 Å off the site.", "HSE06 often makes so wide a gap too narrow, by a few tenths of an eV or, in the widest, by over 2 eV, so levels may lie further from one edge or both than is given, and one just inside the true gap may be missed."]}, "run_times": {"this_property": ["Our DFT code, r²SCAN single point (14 atoms, 4×4×4 k-mesh): 8 s on 4 vCPUs (AMD EPYC).", "Our DFT code, HSE06 single point with band energies (14 atoms, 4×4×4 k-mesh, bands at 1 k-point): 33 s on 16 vCPUs (AMD EPYC).", "Our DFT code, r²SCAN single point with band energies (14 atoms, 5×5×5 k-mesh, bands at 4 k-points): 9 s on 4 vCPUs (AMD EPYC).", "Our DFT code, r²SCAN DFPT Γ-point phonons, permittivity and Born charges with their ground state (14 atoms, 75 k-points, further k-points of its own for the field's response): 26 s on 16 vCPUs (AMD EPYC).", "pydefect, finite-size charge corrections, 11 runs: 2 to 3 s each on 4 vCPUs, summing to 23 s.", "Its runs, timed or not, include those on the perfect crystal, and the semilocal search for the defect's structures."]}}